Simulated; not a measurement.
{"formula": "ZnGa2Se4", "space_group": "I-4", "property": "relaxed structure and ground state", "method": {"name": "r²SCAN+D3", "program": "dft", "in_general": "The crystal is relaxed with density functional theory in a plane-wave PAW code, using r²SCAN+D3, with spin. That is r²SCAN, a meta-GGA functional, with the D3(BJ) correction for dispersion forces. DFT starts from a learned potential's guess (PET-MAD or PET-OMat) where that lies near the starting structure, and from the starting structure too where the guess goes far. A few collinear magnetic orders are tried wherever a moment survives, and the relaxation keeps the starting symmetry unless such an order lowers it. All this is at 0 K, for perfectly ordered crystals, without zero-point energy, spin–orbit coupling or a Hubbard U. D3 adds an attraction between pairs of atoms, whose strength goes by their elements and their numbers of neighbours. It is used with Becke–Johnson damping and without its three-body term. D4 has one, but its pair terms differ too, since they depend on charges and have other fitted numbers. In the binding between layers, chains or molecules, that difference outweighed the triples in about half of 38 crystals that we compared. For some elements the pairs' strength can change abruptly with the number of neighbours, which put steps of up to 75 meV per atom in the energies of their measured crystals as we scaled the cells. Such steps turned up with Cr, Mn, Fe, Co, Ni, Ge, Mo, Tc, Ru, Pd, In, Sn, W, Re, Tl and Pb, though seldom with some of them."}, "values": {"volume_Å3_per_atom": 23.7, "density_g_per_cm3": 5.21, "formation_energy_eV_per_atom": -0.765, "band_gap_eV": 2.11, "least_direct_gap_eV": 2.11, "magnetic_order": "none"}, "structure": {"cell": {"a": 5.527, "c": 10.86}, "sites": [["Zn", "2a", 0, 0, 0], ["Ga", "2b", 0, 0, 0.5], ["Ga", "2c", 0, 0.5, 0.25], ["Se", "8g", 0.2342, 0.2593, 0.6332]], "relaxed_in": "r²SCAN+D3", "starting_structure": "a calculated one from the Materials Project", "before_relaxation": {"space_group": "I-4", "cell": {"a": 5.561, "c": 10.953}, "sites": [["Zn", "2a", 0, 0, 0], ["Ga", "2b", 0, 0, 0.5], ["Ga", "2c", 0, 0.5, 0.25], ["Se", "8g", 0.2357, 0.2572, 0.6322]]}}, "notes_on_the_results": {"notes": ["Relaxed ZnGa₂Se₄: space group I-4, 7 atoms in the primitive cell, 23.70 Å³ per atom, 5.21 g/cm³", "Neighbours: Zn has 4 Se at 2.45 Å [ZnSe₄ tetrahedron]. Ga1 has 4 Se at 2.41 Å [GaSe₄ tetrahedron]. Ga2 has 4 Se at 2.41 Å [GaSe₄ tetrahedron, angles 106 to 117°]. Se has 2 Ga at 2.41 Å and 1 Zn at 2.45 Å. The shortest Zn–Ga distance is 3.87 Å and Ga–Ga 3.87 Å.", "Formation energy: −0.765 eV per atom, from hcp Zn (space group P6_3/mmc), α-Ga (space group Cmce) and trigonal Se (space group P3_121).", "Magnetism: no moments survive from a start with parallel spins.", "Band gap (r²SCAN+D3): 2.11 eV, direct, at Γ."]}, "run_times": {"this_calculation": ["r²SCAN+D3 single point, 2 runs (7 atoms): 7 s (4×4×4 k-mesh, spin-polarised) and 8 s (245 k-points) on 4 vCPUs (AMD EPYC).", "r²SCAN+D3 relaxation (7 atoms, 4×4×4 k-mesh, 5 steps): 7 s on 4 vCPUs (AMD EPYC).", "r²SCAN+D3 single point with band energies, 2 runs (7 atoms, 4×4×4 k-mesh): 5 s (bands at 13 k-points) and 10 s (bands at 80 k-points) on 4 vCPUs (AMD EPYC).", "s-dftd3, D3 dispersion energies at several volumes (7 atoms): 1 s on 4 vCPUs (AMD EPYC).", "Together these used 2.5 vCPU-minutes."]}}